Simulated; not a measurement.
{"series": "Wet etching by H₃PO₄, with 3 further water molecules: Si–NH₂, with NH₂ or OH on the centre", "what_changes": "the number of OH groups on the centre", "about": "These values are gathered from the members' own records, and the series may have further members that aren't given here. A pair of members is compared in the methods that have both. The methods disagree on it if two put it in opposite orders, each by more than any stated margin, and it's otherwise too close to tell if one is within that margin. Signs are counted likewise. A percentage is null where the mean size is within the margin. Agreement between methods doesn't show that they're right.", "quantities": [{"quantity": "the free-energy barrier at 25 °C, in kJ/mol, as the largest rise from the separate reactants, their complex or an intermediate", "methods_and_checks": ["Each cluster is a free molecule, whose name gives the bond that breaks after a dash, or as atoms 1 and 2 of its SMILES, and one step's rate isn't a film's etch rate. The functionals' values are def2-TZVPD single points by PySCF 2.15.1, in SMD water unless another continuum is named, on B3LYP-D4's structures, which a learned potential proposed, and with B3LYP-D4's vibrations. Any CCSD(T) is Psi4 1.11's DLPNO, with MP2's correction to the basis limit and ωB97M-V's solvation. The separate reactants are the cluster alone, and the etchant with its waters, each at 1 mol/L but for water, which is pure. Every method's barrier is along the path whose top is the lowest found by ωB97M-V, though it may start from a minimum beside that path, and every method's highest free energy is on that same path, which needn't be the lowest by the other methods. These calculations missed their check against measurements. ωB97M-V's barriers are 13 kJ/mol (17%) off on average for molecules in water, and order 49 of 53 clearly different pairs rightly, but its differences are about as far off as the measured ones are large. Against films' etch rates it's 27 kJ/mol (30%) off for Si, Ge and their compounds, and 44 (54%) too low for metals' oxides. It orders only 24 of 35 clear pairs of films rightly, and wrongly makes nitride faster than silica in dilute HF, and Ge slower than Si in H₂O₂."], "members": [{"member": "Si(NH₂)₃–NH₂", "note": "Associative.", "ωB97M-V": 41.2, "PBE0-D3(BJ)": 43.9, "r²SCAN-D4": 42.2, "LC-ωPBE-D3(BJ)": 40.1, "CCSD(T)": 45.8}, {"member": "Si(NH₂)₂(OH)–NH₂", "note": "Associative.", "ωB97M-V": 42.3, "PBE0-D3(BJ)": 44.3, "r²SCAN-D4": 43.8, "LC-ωPBE-D3(BJ)": 48.5, "ωB97M-V in C-PCM": 40.3}, {"member": "Si(NH₂)(OH)₂–NH₂", "note": "Associative.", "ωB97M-V": 34.5, "PBE0-D3(BJ)": 36.5, "r²SCAN-D4": 35.8, "LC-ωPBE-D3(BJ)": 40.3, "ωB97M-V in C-PCM": 30.1}, {"member": "Si(OH)₃–NH₂", "note": "Associative.", "ωB97M-V": 26.3, "PBE0-D3(BJ)": 27.2, "r²SCAN-D4": 25.5, "LC-ωPBE-D3(BJ)": 32.2, "CCSD(T)": 28.9, "ωB97M-V in C-PCM": 20.9}]}, {"quantity": "the path's highest free energy above the separate reactants at 25 °C, in kJ/mol", "methods_and_checks": ["Each cluster is a free molecule, whose name gives the bond that breaks after a dash, or as atoms 1 and 2 of its SMILES, and one step's rate isn't a film's etch rate. The functionals' values are def2-TZVPD single points by PySCF 2.15.1, in SMD water unless another continuum is named, on B3LYP-D4's structures, which a learned potential proposed, and with B3LYP-D4's vibrations. Any CCSD(T) is Psi4 1.11's DLPNO, with MP2's correction to the basis limit and ωB97M-V's solvation. The separate reactants are the cluster alone, and the etchant with its waters, each at 1 mol/L but for water, which is pure. Every method's barrier is along the path whose top is the lowest found by ωB97M-V, though it may start from a minimum beside that path, and every method's highest free energy is on that same path, which needn't be the lowest by the other methods. These calculations missed their check against measurements. ωB97M-V's barriers are 13 kJ/mol (17%) off on average for molecules in water, and order 49 of 53 clearly different pairs rightly, but its differences are about as far off as the measured ones are large. Against films' etch rates it's 27 kJ/mol (30%) off for Si, Ge and their compounds, and 44 (54%) too low for metals' oxides. It orders only 24 of 35 clear pairs of films rightly, and wrongly makes nitride faster than silica in dilute HF, and Ge slower than Si in H₂O₂."], "members": [{"member": "Si(NH₂)₃–NH₂", "ωB97M-V": 2.7, "PBE0-D3(BJ)": -4.7, "r²SCAN-D4": -5.8, "LC-ωPBE-D3(BJ)": -2.1, "CCSD(T)": 8.0, "ωB97M-V in C-PCM": 14.3}, {"member": "Si(NH₂)₂(OH)–NH₂", "ωB97M-V": 5.1, "PBE0-D3(BJ)": -0.9, "r²SCAN-D4": -5.1, "LC-ωPBE-D3(BJ)": 1.6, "ωB97M-V in C-PCM": 6.5}, {"member": "Si(NH₂)(OH)₂–NH₂", "ωB97M-V": 4.5, "PBE0-D3(BJ)": -3.4, "r²SCAN-D4": -8.0, "LC-ωPBE-D3(BJ)": 1.8, "ωB97M-V in C-PCM": 4.0}, {"member": "Si(OH)₃–NH₂", "ωB97M-V": 2.6, "PBE0-D3(BJ)": -2.5, "r²SCAN-D4": -9.3, "LC-ωPBE-D3(BJ)": 3.3, "CCSD(T)": 8.4, "ωB97M-V in C-PCM": -0.5}], "agreement": {"margin": 4.0, "all methods": {"on_each_member's_sign": {"agree": 0, "disagree": 4}, "on_each_pair's_order": {"agree": 0, "disagree": 1, "too_close_to_tell": 5}}, "PBE0-D3(BJ) against ωB97M-V": {"on_each_member's_sign": {"agree": 0, "disagree": 0, "too_close_to_tell": 4}, "on_each_pair's_order": {"agree": 0, "disagree": 0, "too_close_to_tell": 6}, "mean_difference": -6.6, "mean_absolute_difference_as_percent_of_the_mean_size": null, "mean_absolute_difference_in_changes_between_members_as_percent_of_their_mean_size": null}, "r²SCAN-D4 against ωB97M-V": {"on_each_member's_sign": {"agree": 0, "disagree": 2, "too_close_to_tell": 2}, "on_each_pair's_order": {"agree": 0, "disagree": 0, "too_close_to_tell": 6}, "mean_difference": -10.8, "mean_absolute_difference_as_percent_of_the_mean_size": null, "mean_absolute_difference_in_changes_between_members_as_percent_of_their_mean_size": null}, "LC-ωPBE-D3(BJ) against ωB97M-V": {"on_each_member's_sign": {"agree": 0, "disagree": 0, "too_close_to_tell": 4}, "on_each_pair's_order": {"agree": 0, "disagree": 0, "too_close_to_tell": 6}, "mean_difference": -2.58, "mean_absolute_difference_as_percent_of_the_mean_size": null, "mean_absolute_difference_in_changes_between_members_as_percent_of_their_mean_size": null}, "ωB97M-V in C-PCM against ωB97M-V": {"on_each_member's_sign": {"agree": 1, "disagree": 0, "too_close_to_tell": 3}, "on_each_pair's_order": {"agree": 0, "disagree": 0, "too_close_to_tell": 6}, "mean_difference": 2.35, "mean_absolute_difference_as_percent_of_the_mean_size": null, "mean_absolute_difference_in_changes_between_members_as_percent_of_their_mean_size": null}, "CCSD(T) against ωB97M-V": {"on_each_member's_sign": {"agree": 0, "disagree": 0, "too_close_to_tell": 2}, "on_each_pair's_order": {"agree": 0, "disagree": 0, "too_close_to_tell": 1}, "mean_difference": 5.55, "mean_absolute_difference_as_percent_of_the_mean_size": null, "mean_absolute_difference_in_changes_between_members_as_percent_of_their_mean_size": null}}}, {"quantity": "the free energy of the whole reaction with the neutral reagent, between separate molecules with no explicit water at 25 °C, in kJ/mol", "methods_and_checks": ["Each cluster is a free molecule, whose name gives the bond that breaks after a dash, or as atoms 1 and 2 of its SMILES, and one step's rate isn't a film's etch rate. The functionals' values are def2-TZVPD single points by PySCF 2.15.1, in SMD water unless another continuum is named, on B3LYP-D4's structures, which a learned potential proposed, and with B3LYP-D4's vibrations. Any CCSD(T) is Psi4 1.11's DLPNO, with MP2's correction to the basis limit and ωB97M-V's solvation. The separate reactants are the cluster alone, and the etchant with its waters, each at 1 mol/L but for water, which is pure.", "Against eight measured equilibria, ωB97M-V's net reactions are 28 kJ/mol (109%) too favourable for the four in which HF replaces a borate's OH, and 6 (47%) off on average for the rest."], "members": [{"member": "Si(NH₂)₃–NH₂", "note": "The form of N[Si](N)(N)OP(=O)(O)O that is used has NH₃(Si) and O(P) in place of the named form's NH₂(Si) and OH(P), since none was found that is clearly lower by ωB97M-V.", "ωB97M-V": -85.9, "PBE0-D3(BJ)": -88.6, "r²SCAN-D4": -91.3, "LC-ωPBE-D3(BJ)": -91.4, "CCSD(T)": -85.3, "ωB97M-V in C-PCM": -76.3}, {"member": "Si(NH₂)₂(OH)–NH₂", "note": "The form of N[Si](N)(O)OP(=O)(O)O that is used has NH₃(Si) and O(P) in place of the named form's NH₂(Si) and OH(P), since none was found that is clearly lower by ωB97M-V.", "ωB97M-V": -73.8, "PBE0-D3(BJ)": -76.4, "r²SCAN-D4": -80.0, "LC-ωPBE-D3(BJ)": -77.8, "CCSD(T)": -74.4, "ωB97M-V in C-PCM": -68.4}, {"member": "Si(NH₂)(OH)₂–NH₂", "note": "The form of N[Si](O)(O)OP(=O)(O)O that is used has NH₃(Si) and O(P) in place of the named form's NH₂(Si) and OH(P), since none was found that is clearly lower by ωB97M-V.", "PBE0-D3(BJ)": -55.2, "r²SCAN-D4": -59.4, "LC-ωPBE-D3(BJ)": -55.1, "CCSD(T)": -53.9, "ωB97M-V in C-PCM": -48.9}, {"member": "Si(OH)₃–NH₂", "ωB97M-V": -37.0, "PBE0-D3(BJ)": -35.3, "r²SCAN-D4": -38.9, "LC-ωPBE-D3(BJ)": -35.6, "CCSD(T)": -39.1, "ωB97M-V in C-PCM": -44.4}]}]}